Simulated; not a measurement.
{"formula": "MgPd14Sn", "space_group": "P4/mmm", "property": "relaxed structure and formation energy", "method": {"name": "r²SCAN", "program": "dft", "known_error": "On alloys and other crystals with few anions or none in our tests, it missed measured formation enthalpies by 0.05 eV per atom and volumes by 1.5% on average. Its competing phases and elements may have used any of our builds. Put on one zero, their energies agreed within 0.13 meV per atom in nine of ten, but about one magnetic run in fifty ended in another state."}, "notes": ["A learned potential took the relaxation's first steps, and DFT finished it. No distortion of lower symmetry was looked for, except any that an order of spins or orbitals brings, so the crystal may be unstable against one.", "The values with spin–orbit coupling rest on a further run, with no atom moved. All the others leave it out.", "The hull is built from a list of measured and predicted phases of these elements, in the same method. Most of those were relaxed by a learned potential and then loosely by DFT, which in a few left the potential's cell as it was.", "In our tests the cohesive energies of 22 transition metals missed by 0.4 eV per atom on average, and a compound carries its elements' errors in proportion.", "The states at the Fermi level are averaged over about 0.1 eV.", "A label such as Pd1 counts that element's sites, in the structure's order.", "The formation energy is relative to hcp Mg, fcc Pd (ferromagnetic in r²SCAN, unlike the real metal; the moments lower that metal by about 10 meV per Pd atom) and grey Sn.", "Our list of phases has no other structure of this formula, so none was compared.", "r²SCAN puts grey tin, the reference for Sn, about 0.1 eV per atom too far below white tin, the metal (against the real difference in Mehl et al., arXiv:2010.07168). So a metal's formation energy can be about 0.1 eV too high for each Sn atom, as our fit to measured intermetallics also finds, with a wide scatter. That changes its energy above the hull only where elemental Sn is a competing phase."], "structure": {"cell": {"a": 5.576, "c": 7.838}, "sites": [["Mg", "1a", 0, 0, 0], ["Pd", "1b", 0, 0, 0.5], ["Pd", "1d", 0.5, 0.5, 0.5], ["Pd", "2e", 0, 0.5, 0.5], ["Pd", "2f", 0, 0.5, 0], ["Pd", "8r", 0.2493, 0.2493, 0.2498], ["Sn", "1c", 0.5, 0.5, 0]], "relaxed_in": "r²SCAN", "before_relaxation": {"source": "a calculated one from the Alexandria database", "space_group": "P4/mmm", "cell": {"a": 5.661, "c": 7.83}, "sites": [["Mg", "1a", 0, 0, 0], ["Pd", "1b", 0, 0, 0.5], ["Pd", "1d", 0.5, 0.5, 0.5], ["Pd", "2e", 0, 0.5, 0.5], ["Pd", "2f", 0, 0.5, 0], ["Pd", "8r", 0.2492, 0.2492, 0.2499], ["Sn", "1c", 0.5, 0.5, 0]]}}, "values": {"formation_energy_eV_per_atom": -0.256, "energy_above_hull_meV_per_atom": 12, "cohesive_energy_eV_per_atom": 4.15, "band_gap_eV": 0.0, "states_at_fermi_level_per_eV_per_atom": 1.05, "unenhanced_sommerfeld_coefficient_mJ_per_K2_per_mol_of_atoms": 2.49, "density_g_per_cm3": 11.13, "volume_Å3_per_atom": 15.23, "magnetic_order": "none", "formation_energy_with_spin_orbit_eV_per_atom": -0.254, "band_gap_with_spin_orbit_eV": 0.0, "states_at_fermi_level_with_spin_orbit_per_eV_per_atom": 1.03, "dimensions_of_bonding": 3, "is_polar": false, "nearest_neighbours_Å": {"Mg–Pd": 2.77, "Pd–Pd": 2.78, "Pd–Sn": 2.78}, "neighbours": {"Mg": "12 Pd (8 at 2.77 and 4 at 2.79 Å) [cuboctahedron]", "Pd1, Pd2 and Pd3": "12 Pd at 2.78 to 2.79 Å [cuboctahedron]", "Pd4": "8 Pd at 2.78 Å, 2 Mg at 2.79 Å and 2 Sn at 2.79 Å [cuboctahedron]", "Pd5": "1 Mg at 2.77 Å, 10 Pd (8 at 2.78 and 2 at 2.80 Å) and 1 Sn at 2.78 Å [cuboctahedron]", "Sn": "12 Pd (8 at 2.78 and 4 at 2.79 Å) [cuboctahedron]"}, "shortest_distances_of_other_pairs_Å": {"Mg–Sn": 3.94}, "lowest_mixture_of_other_formulas": [{"formula": "MgPd7", "space_group": "Fm-3m", "share_of_atoms": 0.5, "formation_energy_eV_per_atom": -0.263, "structure_is_by_analogy": true}, {"formula": "Pd13Sn2", "space_group": "P-1", "share_of_atoms": 0.469, "formation_energy_eV_per_atom": -0.291, "structure_is_from": "OQMD"}, {"formula": "Pd", "share_of_atoms": 0.031}], "energy_above_that_mixture_meV_per_atom": 12}, "notes_on_the_results": {"notes": ["The relaxed crystal is itself among the listed phases, one from Alexandria.", "No lower state came from starting with parallel or opposed spins. The first, coarse run had moments, which died in the relaxation."]}, "run_times": {"relaxation_and_ground_state": ["The learned potential PET-MAD, first guess at the structure, which DFT may not use (16 atoms): 10 s on 4 vCPUs (Intel Xeon).", "r²SCAN single point, 15 runs (16 atoms): from 12 s (150 k-points, light settings) to 36 s (150 k-points, spin-polarised, light settings) on 4 vCPUs, summing to 6.8 min.", "r²SCAN single point, 6 runs (16 atoms): from 17 s to 41 s (both of those: 150 k-points, spin-polarised, light settings) on 16 vCPUs, summing to 2.2 min.", "r²SCAN relaxation, 2 runs (16 atoms, 150 k-points, spin-polarised, 4 steps): 18 to 21 s each on 16 vCPUs (AMD EPYC).", "r²SCAN single point with band energies (16 atoms, 245 k-points, bands at 100 k-points): 17 s on 16 vCPUs (AMD EPYC).", "r²SCAN single point with density of states (16 atoms, 72 k-points, 576-point k-mesh for the density of states): 11 s on 16 vCPUs (AMD EPYC).", "r²SCAN+SOC single point with density of states (16 atoms, 72 k-points, 576-point k-mesh for the density of states): 69 s on 16 vCPUs (Intel Xeon).", "Together these used 1.7 vCPU-hours."]}}